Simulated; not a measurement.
{"formula": "CoP2O6", "space_group": "C2/c", "property": "dielectric response", "method": {"name": "r²SCAN+U (U = 2.3 eV on Co) finite displacements for the vibrations and the Born charges, by forces and Berry phases, and HSE06 perturbation theory for the electronic permittivity, at 0 K, in its magnetic order and averaged over that order's domains", "program": "dft", "known_error": "In our tests of this method on magnetic insulators in which HSE06 gave a value, most of them with a U, the electronic permittivity was typically 5% from the measured one (12 crystals, whose mean errors reached 10%), and the static one typically 7% (15, many measured at room temperature, whose mean errors reached 21%)."}, "notes": ["Perturbation theory here doesn't take r²SCAN with spin, so the electronic permittivity is HSE06's, on the same structure.", "The indices and the reflectance, at normal incidence, hold well below the gap and above the vibrations, and the polarisability is by Clausius and Mossotti's relation. A single permittivity is a mean over directions, and the single index and the reflectance follow from the mean electronic permittivity. The principal indices are listed lowest first, and the birefringence is their spread.", "Tensors have x along a and y in the plane of a and b, and a Born tensor is that of the atom at its site's listed position, with a row for each direction of the field. An element's sites are numbered in the structure's order.", "The listed frequencies are harmonic, at Γ and transverse, with each degenerate set given once. Stability away from Γ wasn't calculated.", "The remaining notes are on the crystal's structure and ground state.", "In our tests on oxides, the gap in r²SCAN with a U missed measured ones by 0.5 eV on average, and was about as often too wide as too narrow.", "r²SCAN+U can choose the wrong magnetic order, or give one to a crystal that really has none."], "caution": "The crystal's structure or ground state is in some doubt; see the notes after the results.", "values": {"static_permittivity": 5.78, "electronic_permittivity": 2.67, "ionic_permittivity": 3.11, "refractive_index": 1.63, "principal_refractive_indices": [1.624, 1.636, 1.643], "birefringence": 0.019, "reflectance_below_the_gap": 0.058, "electronic_polarisability_Å3_per_formula_unit": 9.16, "static_permittivity_tensor": [[5.93, 0, 0.4], [0, 5.94, 0], [0.4, 0, 5.46]], "electronic_permittivity_tensor": [[2.64, 0, 0.01], [0, 2.7, 0], [0.01, 0, 2.67]], "born_charges_e": [{"site": "Co1", "mean": 2.36, "tensor": [[2.3, 0.01, -0.19], [-0.11, 2.3, 0.03], [-0.28, 0.38, 2.47]]}, {"site": "Co2", "mean": 2.51, "tensor": [[2.44, 0, -0.18], [0, 2.51, 0], [0.02, 0, 2.57]]}, {"site": "P1", "mean": 3.67, "tensor": [[3.57, 0.27, 0.14], [-0.36, 3.95, 0.24], [0.15, -0.4, 3.49]]}, {"site": "P2", "mean": 3.68, "tensor": [[3.54, -0.68, 0.39], [0.05, 3.78, 0.19], [0.31, 0.27, 3.71]]}, {"site": "O1", "mean": -1.5, "tensor": [[-1.18, -0.46, 0.32], [-0.36, -1.93, 0.54], [0.26, 0.66, -1.4]]}, {"site": "O2", "mean": -1.62, "tensor": [[-2.0, -0.06, 0.33], [-0.33, -1.3, 0.45], [0.38, 0.24, -1.54]]}, {"site": "O3", "mean": -1.76, "tensor": [[-1.62, 0.75, -0.55], [0.82, -2.1, 0.88], [-0.55, 0.79, -1.57]]}, {"site": "O4", "mean": -1.74, "tensor": [[-1.44, 0.7, -0.65], [0.56, -1.92, 0.89], [-0.58, 0.94, -1.85]]}, {"site": "O5", "mean": -1.64, "tensor": [[-2.18, -0.62, 0.04], [-0.4, -1.45, 0.39], [-0.11, 0.24, -1.3]]}, {"site": "O6", "mean": -1.52, "tensor": [[-1.06, 0.2, 0.16], [0.2, -1.44, -0.69], [0.27, -0.73, -2.06]]}], "infrared_active_frequencies_cm-1": [91, 95, 131, 134, 136, 156, 166, 169, 187, 192, 209, 210, 216, 227, 235, 243, 258, 269, 293, 304, 321, 327, 335, 340, 368, 369, 402, 409, 454, 458, 491, 494, 516, 526, 539, 561, 574, 582, 704, 705, 727, 732, 996, 1009, 1009, 1020, 1083, 1101, 1107, 1109, 1274, 1275, 1283, 1324], "permittivity_that_each_adds": [0.04, 0.03, 0.01, 0.05, 0.03, 0.08, 0.12, 0.02, 0.15, 0.0, 0.09, 0.04, 0.27, 0.0, 0.22, 0.15, 0.19, 0.04, 0.02, 0.11, 0.03, 0.03, 0.0, 0.01, 0.02, 0.02, 0.01, 0.0, 0.01, 0.02, 0.19, 0.24, 0.04, 0.0, 0.08, 0.01, 0.02, 0.01, 0.03, 0.0, 0.03, 0.01, 0.21, 0.0, 0.01, 0.17, 0.06, 0.0, 0.01, 0.0, 0.0, 0.01, 0.1, 0.04], "other_optical_frequencies_cm-1": [66, 75, 91, 106, 129, 148, 154, 173, 180, 183, 200, 212, 214, 227, 242, 280, 283, 312, 329, 343, 345, 379, 383, 398, 409, 430, 441, 445, 446, 501, 530, 564, 567, 593, 601, 654, 673, 780, 805, 911, 911, 1029, 1036, 1062, 1071, 1129, 1149, 1269, 1273, 1305, 1330], "highest_polar_longitudinal_frequency_cm-1": 1369}, "structure": {"cell": {"a": 11.808, "b": 8.31, "c": 9.961, "beta": 118.6}, "sites": [["Co", "4c", 0.25, 0.25, 0], ["Co", "4e", 0, 0.5527, 0.25], ["P", "8f", 0.009, 0.2372, 0.4764], ["P", "8f", 0.1964, 0.0077, 0.6957], ["O", "8f", 0.0348, 0.3795, 0.408], ["O", "8f", 0.0477, 0.2574, 0.917], ["O", "8f", 0.0793, 0.113, 0.1558], ["O", "8f", 0.1406, 0.1387, 0.5622], ["O", "8f", 0.201, 0.4197, 0.8239], ["O", "8f", 0.2329, 0.0791, 0.846]], "relaxed_in": "r²SCAN+U (U = 2.3 eV on Co)", "starting_structure": "a measured one from the Crystallography Open Database"}, "ground_state": {"method": "r²SCAN+U", "program": "dft", "energy_above_hull_meV_per_atom": 0, "magnetic_order": "ferrimagnetic", "kind_of_order_is_decided_in_this_method": false}, "notes_on_the_results": {"notes": ["Of the 3.11 that the ions add to the mean permittivity, 0.27 comes from the vibration at 216 cm⁻¹ (kinetic energy 68% Co and 26% O). The lowest vibration that adds 0.1 or more is at 166 cm⁻¹ (61% Co and 32% O), and adds 0.12. The polar vibrations' mean frequency, weighted by what each adds and taken over inverse squares, is 272 cm⁻¹. That leaves out those under 134 cm⁻¹, which together add only 0.09.", "The lowest optical vibration's kinetic energy is 92% O, and the highest one's 59% O and 41% P.", "The structure's symmetry forbids piezoelectricity.", "For comparison, the crystal was relaxed again and calculated wholly in PBEsol, with a U of 3.32 eV on Co. Its volume there is 0.1% smaller. That gives a mean electronic permittivity of 2.98 and a static one of 6.34, with the lowest vibration at 76 cm⁻¹. That relaxation, and any run in PBEsol with phonons or Berry phases, count in this record's times, but not in its values.", "The remaining notes are on the crystal's structure and ground state.", "The magnetic order is undecided, since the lowest states are too close to rank with confidence."]}, "run_times": {"this_property": ["r²SCAN+U finite-difference Γ-point phonons with their ground state (36 atoms, 30 k-points, spin-polarised): 3.3 h on 16 vCPUs (AMD EPYC).", "r²SCAN+U single point with Berry-phase polarisation, 109 runs (36 atoms, 4×4×4 k-mesh, spin-polarised): 3.4 to 9.2 min each on 16 vCPUs, summing to 9.0 h.", "HSE06 single point (36 atoms, 9 k-points, spin-polarised): 9.3 min on 16 vCPUs (AMD EPYC).", "HSE06 DFPT permittivity and Born charges with their ground state (36 atoms, 9 k-points, spin-polarised): 38 min on 32 vCPUs (AMD EPYC).", "PBEsol+U single point, 3 runs (36 atoms, spin-polarised): from 19 s (30 k-points) to 39 s (100 k-points) on 16 vCPUs (AMD EPYC), summing to 85 s.", "PBEsol+U search for the lowest filling of the orbitals (36 atoms, 9 k-points, spin-polarised, light settings): 4.3 min on 4 vCPUs (AMD EPYC).", "PBEsol+U relaxation (36 atoms, 30 k-points, spin-polarised, 8 steps): 33 s on 16 vCPUs (AMD EPYC).", "PBEsol+U single point with band energies, 3 runs (36 atoms, 100 k-points, spin-polarised): from 45 s (bands at 31 k-points) to 71 s (bands at 106 k-points) on 16 vCPUs (AMD EPYC), summing to 2.8 min.", "PBEsol+U DFPT Γ-point phonons, permittivity and Born charges with their ground state (36 atoms, 24 k-points, spin-polarised): 1.7 h on 16 vCPUs (AMD EPYC).", "Together these used 249 vCPU-hours."]}}